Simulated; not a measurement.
{"formula": "La2Pd4ZnP3", "space_group": "P-4m2", "property": "plasma frequency and Fermi velocity", "method": {"name": "r²SCAN", "program": "The DFT code and BoltzTraP2 26.3.1", "known_error": "In our tests on 28 metals, its plasma frequencies missed the measured ones by 13% in the median and were mostly too high, most of all in the magnets Fe and FeSn, at 1.7 and 2.6 times the measured."}, "notes": ["BoltzTraP2 interpolated the bands from 288 irreducible k-points. The sums over the Fermi surface are at 300 K, without spin–orbit coupling. The plasma frequency is Drude's, unscreened. All electrons are taken to have one mean free path λ, which isn't calculated. Correlations that make electrons heavier are left out."], "values": {"plasma_frequency_eV": 3.72, "rms_fermi_velocity_1e5_m_per_s": 4.61, "resistivity_times_mean_free_path_1e-16_ohm_m2": 17.2, "lowest_plasma_frequency_eV": 2.75, "highest_plasma_frequency_eV": 4.12, "resistivity_times_mean_free_path_along_best_axis_1e-16_ohm_m2": 13.9, "resistivity_times_mean_free_path_along_worst_axis_1e-16_ohm_m2": 32.8}, "structure": {"cell": {"a": 4.26, "c": 9.971}, "sites": [["La", "2g", 0, 0.5, 0.2441], ["Pd", "1a", 0, 0, 0], ["Pd", "1b", 0.5, 0.5, 0], ["Pd", "2g", 0, 0.5, 0.6251], ["Zn", "1c", 0.5, 0.5, 0.5], ["P", "1d", 0, 0, 0.5], ["P", "2g", 0, 0.5, 0.8654]], "relaxed_in": "r²SCAN", "starting_structure": "a calculated one from the Alexandria database"}, "ground_state": {"method": "r²SCAN", "program": "dft", "energy_above_hull_meV_per_atom": 91, "magnetic_order": "none"}, "notes_on_the_results": {"notes": ["The plasma frequency is 4.12 eV in the ab plane and 2.75 along c, with a root mean square of 3.72. On their own k-mesh, these sums have 0.45 states per eV and atom at the Fermi level.", "The resistivity times λ is 13.9 × 10⁻¹⁶ Ω m² in the ab plane and 32.8 along c, with a harmonic mean of 17.2."]}, "run_times": {"this_property": ["r²SCAN single point with band energies (10 atoms, 256 k-points, bands at 50 k-points): 27 s on 4 vCPUs (Intel Xeon).", "r²SCAN single point with band energies, 4 runs (10 atoms, 256 k-points): from 13 s (bands at 126 k-points) to 30 s (bands at 320 k-points) on 16 vCPUs (AMD EPYC), summing to 85 s.", "BoltzTraP2, band interpolation and Boltzmann transport, 3 runs (10 atoms, 5 bands): from 3 s (50 irreducible k-points) to 4 s (288 irreducible k-points) on 4 vCPUs (AMD EPYC), summing to 11 s.", "Together these used 25 vCPU-minutes."]}}